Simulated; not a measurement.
{"material": "YPt₃ on Ge(111)", "family": "metallic compounds on silicon and germanium", "design": {"semiconductor": "Ge", "face": "(111)", "contact": "YPt3"}, "name": "YPt₃ on Ge(111)", "semiconductor": "Ge", "semiconductor_face": "(111)", "contact": "YPt3", "contact_structure": "relaxed from COD 1537937", "contact_space_group": "Pm-3m", "spin": "none, so any magnetic order is left out", "terminating_element": null, "segregated_element": null, "method": "Periodic cells of alternating semiconductor and contact, each with two interfaces and its own orientation of the contact, which takes the strain. The learned potential PET-MAD chose each cell's endings and arrangement. Our DFT code then relaxed all but the semiconductor's middle in r²SCAN (PAW, 480 eV). A barrier joins r²SCAN's Fermi level to the bulk's HSE06 band edges through the electrostatic potential in that middle, with spin–orbit coupling in the valence edge. It and the interface energy are means of the cell's two interfaces. The interface energy is against the bulk semiconductor and the strained contact, whose strain energy is the learned potential's, at the chemical potentials given, which are in the middle of any range that is left free, and against the pure element for any added atoms. That with no reservoir has each cell at the potentials that favour it least, of those that the two crystals allow. A relaxation has settled once its forces are under 0.12 eV/Å and the next step promises under 0.03 eV, or once they are under 0.35 eV/Å and two steps have gained under 0.03 eV.", "check_against_measurements": {"summary": "This method failed its comparison with measurements on such contacts. Against published barriers of 12 compound contacts on Si and Ge, half of them sputtered nitrides and most with one reading, it was 0.30 eV off (root mean square). The difference between two contacts was 0.36 eV off, which is worse than the 0.26 eV of predicting none, and had the right sign in only 7 of 18 pairs that differ by 0.2 eV or more. Three of the nitrides, including the worst miss, had an amorphous layer at the interface, which the calculation lacks, but it fails without them too. SiGe and interface energies are unchecked. So these values are this method's, and aren't known to be a real contact's.", "properties": {}}, "known_limit": "In the comparison with measurements, six of the seven contacts on Ge whose electron barriers were calculated under 0.35 eV measure 0.49 to 0.60 eV. So a low calculated electron barrier on Ge, or a high one for holes, is probably not a real contact's.", "notes": ["every interface is clean and at 0 K; the search lets the outer 3 to 4 Å of each crystal mix, which for a reactive metal can take up most or all of the contact, as that may be only 11 Å thick", "the search is short and can miss the lowest arrangement, and the barriers have no image lowering or band bending", "the k-mesh is shifted to leave out the zone's centre, so states at a band's very edge aren't sampled; a negative barrier means that the Fermi level lies in the band, and its size is rough", "VASP supplied the band edges' small steps from the k-mesh to the true extrema, and the spin–orbit shift"], "caution": "Some of these results are doubtful; see the notes after them.", "electron_barrier_eV": 0.68, "hole_barrier_eV": -0.02, "hse06_band_gap_eV": 0.65, "interface_energy_J_per_m2": -0.04, "interface_energy_with_no_reservoir_J_per_m2": 0.13, "values_are": "means over the cells", "cells_without_a_result": 0, "barrier_standard_error_eV": 0.1, "barrier_standard_error_is": "from the 0.14 eV by which such a contact's cells usually scatter", "chemical_potentials_against_the_elements_eV": {"Ge": 0.0, "Y": -2.14, "Pt": -0.71}, "cells": [{"contact_face": "(111)", "contact_strains_percent": [5.8, 5.8], "area_angstrom2": 97.6, "formula": "Ge108Pt55Y20", "electron_barrier_eV": 0.65, "hole_barrier_eV": 0.01, "interface_energy_J_per_m2": -0.06, "k_mesh": [4, 4, 1], "largest_force_eV_per_angstrom": 0.111, "relaxation_settled": true, "thickest_mixed_layer_angstrom": 4.1, "contact_atoms": 75, "contact_atoms_over_3.6_angstrom_from_the_semiconductors": 27, "structure_from_the_learned_potential": {"lattice_angstrom": [[-2.007, 10.427, 0.0], [-8.027, -6.951, 0.0], [2.443, 6.478, 39.418]], "species": ["Pt", "Pt", "Pt", "Pt", "Y", "Pt", "Y", "Pt", "Pt", "Pt", "Pt", "Y", "Ge", "Ge", "Pt", "Pt", "Y", "Pt", "Y", "Pt", "Y", "Ge", "Pt", "Ge", "Pt", "Ge", "Pt", "Ge", "Ge", "Pt", "Pt", "Ge", "Y", "Ge", "Ge", "Ge", "Ge", "Ge", "Ge", "Ge", "Ge", "Ge", "Ge", "Ge", "Ge", "Ge", "Ge", "Ge", "Ge", "Ge", "Ge", "Ge", "Ge", "Ge", "Ge", "Ge", "Ge", "Ge", "Ge", "Ge", "Ge", "Ge", "Ge", "Ge", "Ge", "Ge", "Ge", "Ge", "Ge", "Ge", "Ge", "Ge", "Ge", "Ge", "Ge", "Ge", "Ge", "Ge", "Ge", "Ge", "Ge", "Ge", "Ge", "Ge", "Ge", "Ge", "Ge", "Ge", "Ge", "Ge", "Ge", "Ge", "Ge", "Ge", "Ge", "Ge", "Ge", "Ge", "Ge", "Ge", "Ge", "Ge", "Ge", "Ge", "Ge", "Ge", "Ge", "Ge", "Ge", "Ge", "Ge", "Ge", "Ge", "Ge", "Ge", "Ge", "Ge", "Ge", "Ge", "Ge", "Ge", "Ge", "Ge", "Ge", "Pt", "Ge", "Ge", "Y", "Ge", "Pt", "Pt", "Ge", "Ge", "Pt", "Pt", "Pt", "Pt", "Ge", "Y", "Y", "Y", "Pt", "Pt", "Pt", "Ge", "Ge", "Ge", "Pt", "Pt", "Pt", "Pt", "Pt", "Pt", "Pt", "Y", "Y", "Pt", "Pt", "Y", "Pt", "Pt", "Pt", "Pt", "Pt", "Pt", "Y", "Y", "Y", "Pt", "Pt", "Pt", "Pt", "Pt", "Pt", "Pt", "Pt", "Pt", "Y", "Y", "Y", "Pt", "Pt", "Pt"], "cartesian_positions_angstrom": [[-7.754, -4.354, -16.46], [-5.156, -3.829, -16.414], [-2.77, 9.566, -16.357], [-3.059, 1.818, -16.349], [-3.808, -1.113, -16.234], [-6.946, -1.622, -16.352], [-7.899, 3.542, -16.102], [-5.843, 1.246, -16.25], [-8.874, 0.616, -16.247], [-3.774, 7.026, -16.213], [-4.881, 3.926, -16.196], [-1.885, 4.625, -16.103], [-1.087, 1.157, -15.092], [-5.581, 5.848, -14.828], [-5.747, -0.539, -14.098], [-7.431, 1.581, -13.982], [-6.768, -3.326, -13.984], [-8.552, -0.981, -13.907], [-4.346, 2.201, -13.902], [-3.411, 5.634, -13.772], [-2.365, 8.425, -13.812], [-3.649, -1.328, -13.131], [-1.806, 3.711, -12.75], [-0.526, 1.535, -12.636], [-5.908, 6.664, -12.482], [-6.729, 2.874, -12.056], [-8.148, 4.911, -12.034], [-1.872, 6.05, -11.754], [-6.358, -0.833, -11.731], [-1.808, -0.394, -11.618], [-8.138, 0.827, -11.264], [-4.05, 7.599, -11.078], [-4.5, 4.601, -11.033], [-2.569, 2.182, -11.025], [-5.807, -3.272, -11.027], [-9.42, 2.975, -10.954], [-4.179, 0.224, -10.846], [-8.034, 0.113, -8.862], [-6.056, 3.424, -8.817], [-2.031, 3.364, -8.742], [-3.994, 6.97, -8.603], [-6.01, -3.487, -8.592], [-9.969, 3.446, -8.578], [-4.029, -0.0, -8.435], [-8.053, -2.259, -7.922], [-4.046, 4.566, -7.82], [-7.96, 4.607, -7.785], [-6.07, 1.189, -7.773], [-1.962, 8.089, -7.764], [-4.014, -2.345, -7.756], [-1.963, 1.125, -7.75], [-8.027, -2.317, -5.325], [-2.007, 8.11, -5.325], [-6.02, 1.158, -5.325], [-8.027, 4.634, -5.325], [-2.007, 1.158, -5.325], [-4.013, 4.634, -5.325], [-4.013, -2.317, -5.325], [-6.02, -1.158, -4.506], [-8.027, 2.317, -4.506], [-4.013, 2.317, -4.506], [-6.02, 5.793, -4.506], [-8.027, -4.634, -4.506], [-2.007, 5.793, -4.506], [-2.007, -1.158, -4.506], [-6.02, -1.158, -2.048], [-8.027, 2.317, -2.048], [-4.013, 2.317, -2.048], [-6.02, 5.793, -2.048], [-8.027, -4.634, -2.048], [-2.007, 5.793, -2.048], [-2.007, -1.158, -2.048], [-4.013, 0.0, -1.229], [-6.02, 3.476, -1.229], [-2.007, 3.476, -1.229], [-4.013, 6.951, -1.229], [-6.02, -3.476, -1.229], [-8.027, 0.0, -1.229], [-2.007, 10.427, -1.229], [-4.013, 0.0, 1.229], [-6.02, 3.476, 1.229], [-2.007, 3.476, 1.229], [-4.013, 6.951, 1.229], [-6.02, -3.476, 1.229], [-8.027, 0.0, 1.229], [0.0, 0.0, 1.229], [-2.007, 1.158, 2.048], [-4.013, 4.634, 2.048], [-8.027, -2.317, 2.048], [-2.007, 8.11, 2.048], [-4.013, -2.317, 2.048], [-6.02, 1.158, 2.048], [-8.027, 4.634, 2.048], [-2.007, 1.158, 4.506], [-4.013, 4.634, 4.506], [-8.027, -2.317, 4.506], [-2.007, 8.11, 4.506], [-4.013, -2.317, 4.506], [-6.02, 1.158, 4.506], [-8.027, 4.634, 4.506], [-8.027, -4.634, 5.325], [-2.007, 5.793, 5.325], [-6.02, -1.158, 5.325], [-8.027, 2.317, 5.325], [-2.007, -1.158, 5.325], [-4.013, 2.317, 5.325], [-6.02, 5.793, 5.325], [-8.045, -4.665, 7.734], [-2.063, -1.152, 7.748], [-5.992, 5.735, 7.754], [-7.98, 2.35, 7.779], [-6.004, -1.178, 7.801], [-3.945, 2.334, 7.869], [-1.909, 5.816, 7.902], [-6.02, -3.564, 8.512], [-2.052, 10.387, 8.53], [-4.033, 6.967, 8.536], [-4.022, -0.022, 8.716], [-5.976, 3.475, 8.718], [-7.857, 0.122, 8.778], [-1.859, 3.481, 8.854], [-6.52, -3.882, 10.895], [-4.641, 6.882, 10.92], [-0.606, -0.054, 10.936], [-6.772, 1.043, 11.028], [-2.162, 2.047, 11.054], [-4.172, -0.255, 11.241], [-1.64, 7.145, 11.289], [-5.849, 3.631, 11.236], [-0.766, 4.075, 11.282], [-3.661, 4.738, 11.632], [-6.875, -1.318, 11.714], [-8.308, 2.941, 11.776], [-4.69, -2.609, 11.988], [-2.07, -1.521, 12.241], [-4.278, 1.959, 12.357], [-7.582, 5.123, 12.692], [-1.95, 4.882, 13.371], [-0.653, 1.951, 13.802], [-4.749, 6.265, 13.884], [-6.714, 0.986, 13.936], [-7.534, -1.886, 14.036], [-1.662, 7.211, 14.141], [-8.823, 2.983, 14.128], [-5.78, -3.526, 14.404], [-3.151, 9.153, 14.51], [-4.081, 2.802, 14.7], [-7.515, -3.877, 16.244], [-4.481, 4.734, 16.279], [-2.267, 2.423, 16.29], [-0.444, 0.365, 16.27], [-6.462, -0.86, 16.323], [-4.296, -3.364, 16.293], [-3.604, 7.526, 16.302], [-7.422, 4.246, 16.21], [-3.518, -0.379, 16.209], [-5.588, 1.803, 16.409], [-8.381, 1.314, 16.385], [-1.461, 5.341, 16.346], [-7.175, 2.565, 18.614], [-3.108, -2.086, 18.53], [-1.087, 3.614, 18.611], [-6.136, 5.367, 18.564], [-2.11, 0.698, 18.552], [-8.153, -0.437, 18.621], [-2.129, 8.858, 18.571], [-6.091, -2.736, 18.585], [-4.103, 3.028, 18.635], [-7.1, -5.594, 18.55], [-5.08, 0.093, 18.589], [-3.129, 5.928, 18.574], [-1.797, 7.072, 20.843], [-5.784, -4.509, 20.883], [-3.746, 1.189, 20.821], [-8.821, 3.103, 20.86], [-4.677, -1.557, 20.87], [-2.713, 4.32, 20.833], [-4.794, 6.58, 20.824], [-0.763, 1.882, 20.9], [-6.787, 0.714, 20.863], [-1.799, -0.969, 20.906], [-7.794, -2.216, 20.855], [-5.922, 3.733, 20.825]]}, "structure_relaxed_in_r2scan": {"lattice_angstrom": [[-2.007, 10.427, 0.0], [-8.027, -6.951, 0.0], [2.461, 6.486, 39.38]], "species": ["Pt", "Pt", "Pt", "Pt", "Y", "Pt", "Y", "Pt", "Pt", "Pt", "Pt", "Y", "Ge", "Ge", "Pt", "Pt", "Y", "Pt", "Y", "Pt", "Y", "Ge", "Pt", "Ge", "Pt", "Ge", "Pt", "Ge", "Ge", "Pt", "Pt", "Ge", "Y", "Ge", "Ge", "Ge", "Ge", "Ge", "Ge", "Ge", "Ge", "Ge", "Ge", "Ge", "Ge", "Ge", "Ge", "Ge", "Ge", "Ge", "Ge", "Ge", "Ge", "Ge", "Ge", "Ge", "Ge", "Ge", "Ge", "Ge", "Ge", "Ge", "Ge", "Ge", "Ge", "Ge", "Ge", "Ge", "Ge", "Ge", "Ge", "Ge", "Ge", "Ge", "Ge", "Ge", "Ge", "Ge", "Ge", "Ge", "Ge", "Ge", "Ge", "Ge", "Ge", "Ge", "Ge", "Ge", "Ge", "Ge", "Ge", "Ge", "Ge", "Ge", "Ge", "Ge", "Ge", "Ge", "Ge", "Ge", "Ge", "Ge", "Ge", "Ge", "Ge", "Ge", "Ge", "Ge", "Ge", "Ge", "Ge", "Ge", "Ge", "Ge", "Ge", "Ge", "Ge", "Ge", "Ge", "Ge", "Ge", "Ge", "Ge", "Ge", "Pt", "Ge", "Ge", "Y", "Ge", "Pt", "Pt", "Ge", "Ge", "Pt", "Pt", "Pt", "Pt", "Ge", "Y", "Y", "Y", "Pt", "Pt", "Pt", "Ge", "Ge", "Ge", "Pt", "Pt", "Pt", "Pt", "Pt", "Pt", "Pt", "Y", "Y", "Pt", "Pt", "Y", "Pt", "Pt", "Pt", "Pt", "Pt", "Pt", "Y", "Y", "Y", "Pt", "Pt", "Pt", "Pt", "Pt", "Pt", "Pt", "Pt", "Pt", "Y", "Y", "Y", "Pt", "Pt", "Pt"], "cartesian_positions_angstrom": [[-7.814, -4.367, -16.463], [-5.212, -3.824, -16.408], [-2.782, 9.57, -16.365], [-3.03, 1.796, -16.349], [-3.847, -1.13, -16.232], [-6.966, -1.601, -16.317], [-7.876, 3.505, -16.098], [-5.831, 1.23, -16.225], [-8.874, 0.619, -16.247], [-3.776, 7.033, -16.2], [-4.854, 3.903, -16.172], [-1.91, 4.668, -16.14], [-1.089, 1.13, -15.062], [-5.613, 5.823, -14.862], [-5.757, -0.56, -14.047], [-7.454, 1.547, -13.979], [-6.806, -3.307, -13.966], [-8.602, -1.004, -13.907], [-4.365, 2.165, -13.87], [-3.42, 5.657, -13.755], [-2.363, 8.416, -13.788], [-3.624, -1.339, -13.156], [-1.835, 3.684, -12.785], [-0.546, 1.494, -12.646], [-5.856, 6.604, -12.477], [-6.788, 2.916, -12.092], [-8.189, 4.936, -11.995], [-1.868, 6.007, -11.721], [-6.344, -0.843, -11.675], [-1.815, -0.423, -11.612], [-8.141, 0.819, -11.273], [-4.056, 7.578, -11.058], [-4.457, 4.538, -10.946], [-2.529, 2.158, -11.016], [-5.77, -3.257, -11.031], [-9.413, 2.969, -10.933], [-4.165, 0.224, -10.847], [-8.029, 0.112, -8.867], [-6.068, 3.421, -8.793], [-2.034, 3.396, -8.728], [-4.0, 6.986, -8.592], [-6.016, -3.479, -8.592], [-9.971, 3.463, -8.552], [-4.034, 0.013, -8.431], [-8.051, -2.243, -7.924], [-4.062, 4.573, -7.816], [-7.957, 4.621, -7.781], [-6.072, 1.187, -7.764], [-1.953, 8.088, -7.77], [-4.02, -2.335, -7.758], [-1.972, 1.139, -7.756], [-8.027, -2.317, -5.325], [-2.007, 8.11, -5.325], [-6.02, 1.158, -5.325], [-8.027, 4.634, -5.325], [-2.007, 1.158, -5.325], [-4.013, 4.634, -5.325], [-4.013, -2.317, -5.325], [-6.02, -1.158, -4.506], [-8.027, 2.317, -4.506], [-4.013, 2.317, -4.506], [-6.02, 5.793, -4.506], [-8.027, -4.634, -4.506], [-2.007, 5.793, -4.506], [-2.007, -1.158, -4.506], [-6.02, -1.158, -2.048], [-8.027, 2.317, -2.048], [-4.013, 2.317, -2.048], [-6.02, 5.793, -2.048], [-8.027, -4.634, -2.048], [-2.007, 5.793, -2.048], [-2.007, -1.158, -2.048], [-4.013, 0.0, -1.229], [-6.02, 3.476, -1.229], [-2.007, 3.476, -1.229], [-4.013, 6.951, -1.229], [-6.02, -3.476, -1.229], [-8.027, 0.0, -1.229], [-2.007, 10.427, -1.229], [-4.013, 0.0, 1.229], [-6.02, 3.476, 1.229], [-2.007, 3.476, 1.229], [-4.013, 6.951, 1.229], [-6.02, -3.476, 1.229], [-8.027, 0.0, 1.229], [0.0, 0.0, 1.229], [-2.007, 1.158, 2.048], [-4.013, 4.634, 2.048], [-8.027, -2.317, 2.048], [-2.007, 8.11, 2.048], [-4.013, -2.317, 2.048], [-6.02, 1.158, 2.048], [-8.027, 4.634, 2.048], [-2.007, 1.158, 4.506], [-4.013, 4.634, 4.506], [-8.027, -2.317, 4.506], [-2.007, 8.11, 4.506], [-4.013, -2.317, 4.506], [-6.02, 1.158, 4.506], [-8.027, 4.634, 4.506], [-8.027, -4.634, 5.325], [-2.007, 5.793, 5.325], [-6.02, -1.158, 5.325], [-8.027, 2.317, 5.325], [-2.007, -1.158, 5.325], [-4.013, 2.317, 5.325], [-6.02, 5.793, 5.325], [-8.047, -4.652, 7.732], [-2.047, -1.158, 7.741], [-5.999, 5.736, 7.76], [-7.987, 2.346, 7.781], [-6.002, -1.178, 7.797], [-3.946, 2.314, 7.855], [-1.913, 5.8, 7.918], [-6.016, -3.556, 8.512], [-2.043, 10.402, 8.512], [-4.019, 6.96, 8.548], [-4.013, -0.04, 8.697], [-5.964, 3.463, 8.687], [-7.856, 0.112, 8.766], [-1.884, 3.461, 8.848], [-6.528, -3.876, 10.899], [-4.635, 6.862, 10.925], [-0.599, -0.051, 10.905], [-6.771, 1.023, 10.983], [-2.16, 2.056, 11.07], [-4.18, -0.265, 11.209], [-1.612, 7.08, 11.289], [-5.878, 3.64, 11.216], [-0.772, 4.046, 11.438], [-3.685, 4.713, 11.679], [-6.845, -1.338, 11.711], [-8.301, 2.938, 11.775], [-4.672, -2.611, 11.968], [-2.072, -1.519, 12.23], [-4.31, 1.94, 12.322], [-7.589, 5.132, 12.712], [-1.996, 4.857, 13.464], [-0.588, 1.929, 13.805], [-4.761, 6.298, 13.918], [-6.739, 0.962, 13.949], [-7.578, -1.888, 14.041], [-1.664, 7.209, 14.139], [-8.815, 2.964, 14.125], [-5.777, -3.49, 14.403], [-3.168, 9.156, 14.495], [-4.091, 2.781, 14.659], [-7.504, -3.845, 16.256], [-4.446, 4.687, 16.291], [-2.296, 2.443, 16.271], [-0.444, 0.36, 16.254], [-6.475, -0.858, 16.307], [-4.295, -3.342, 16.299], [-3.582, 7.535, 16.324], [-7.438, 4.275, 16.217], [-3.506, -0.394, 16.199], [-5.565, 1.837, 16.403], [-8.391, 1.333, 16.391], [-1.437, 5.37, 16.383], [-7.169, 2.605, 18.586], [-3.108, -2.066, 18.515], [-1.088, 3.582, 18.596], [-6.133, 5.375, 18.538], [-2.102, 0.696, 18.526], [-8.154, -0.42, 18.61], [-2.117, 8.87, 18.581], [-6.094, -2.722, 18.583], [-4.101, 3.027, 18.675], [-7.117, -5.58, 18.536], [-5.054, 0.091, 18.549], [-3.13, 5.929, 18.563], [-1.793, 7.066, 20.831], [-5.79, -4.467, 20.862], [-3.73, 1.141, 20.831], [-8.803, 3.113, 20.842], [-4.672, -1.541, 20.85], [-2.721, 4.329, 20.824], [-4.787, 6.59, 20.796], [-0.761, 1.882, 20.89], [-6.785, 0.737, 20.787], [-1.765, -0.962, 20.894], [-7.822, -2.198, 20.831], [-5.928, 3.76, 20.813]]}}, {"contact_face": "(111)", "contact_strains_percent": [5.8, 5.8], "area_angstrom2": 97.6, "formula": "Ge112Pt55Y18", "electron_barrier_eV": 0.71, "hole_barrier_eV": -0.05, "interface_energy_J_per_m2": -0.02, "k_mesh": [4, 4, 1], "largest_force_eV_per_angstrom": 0.083, "relaxation_settled": true, "thickest_mixed_layer_angstrom": 3.8, "contact_atoms": 73, "contact_atoms_over_3.6_angstrom_from_the_semiconductors": 27, "structure_from_the_learned_potential": {"lattice_angstrom": [[-2.007, 10.427, 0.0], [-8.027, -6.951, 0.0], [1.791, -1.881, 39.585]], "species": ["Pt", "Y", "Pt", "Y", "Pt", "Pt", "Y", "Pt", "Pt", "Pt", "Pt", "Pt", "Ge", "Ge", "Ge", "Ge", "Pt", "Pt", "Y", "Y", "Y", "Ge", "Pt", "Pt", "Pt", "Pt", "Pt", "Ge", "Ge", "Ge", "Pt", "Ge", "Ge", "Ge", "Ge", "Ge", "Ge", "Ge", "Ge", "Ge", "Ge", "Ge", "Ge", "Ge", "Ge", "Ge", "Ge", "Ge", "Ge", "Ge", "Ge", "Ge", "Ge", "Ge", "Ge", "Ge", "Ge", "Ge", "Ge", "Ge", "Ge", "Ge", "Ge", "Ge", "Ge", "Ge", "Ge", "Ge", "Ge", "Ge", "Ge", "Ge", "Ge", "Ge", "Ge", "Ge", "Ge", "Ge", "Ge", "Ge", "Ge", "Ge", "Ge", "Ge", "Ge", "Ge", "Ge", "Ge", "Ge", "Ge", "Ge", "Ge", "Ge", "Ge", "Ge", "Ge", "Ge", "Ge", "Ge", "Ge", "Ge", "Ge", "Ge", "Ge", "Ge", "Ge", "Ge", "Ge", "Ge", "Ge", "Ge", "Ge", "Ge", "Ge", "Ge", "Ge", "Ge", "Ge", "Ge", "Ge", "Ge", "Ge", "Ge", "Ge", "Ge", "Ge", "Ge", "Pt", "Ge", "Pt", "Ge", "Ge", "Pt", "Ge", "Ge", "Pt", "Ge", "Y", "Y", "Pt", "Pt", "Y", "Pt", "Pt", "Pt", "Pt", "Ge", "Pt", "Ge", "Pt", "Pt", "Pt", "Pt", "Pt", "Pt", "Pt", "Y", "Pt", "Pt", "Y", "Y", "Pt", "Pt", "Pt", "Pt", "Pt", "Pt", "Y", "Y", "Y", "Pt", "Pt", "Pt", "Pt", "Pt", "Pt", "Pt", "Pt", "Pt", "Y", "Y", "Y", "Pt", "Pt", "Pt"], "cartesian_positions_angstrom": [[-2.599, 7.072, -16.301], [-1.623, 1.301, -16.198], [-5.513, -2.321, -16.302], [-7.5, -0.033, -16.127], [-6.486, -5.034, -16.252], [-8.252, -2.896, -16.225], [-5.409, 5.936, -16.122], [-6.228, 2.944, -16.169], [-4.531, 0.76, -16.185], [-2.589, -1.51, -16.14], [-3.528, 3.468, -16.074], [-9.666, 2.625, -16.07], [-2.082, 5.172, -15.011], [-4.412, -1.008, -14.5], [-7.758, 2.329, -14.385], [-7.561, -6.139, -14.118], [-7.01, 4.692, -13.945], [-1.534, 3.077, -13.851], [-6.536, -3.208, -13.871], [-4.677, 2.204, -13.674], [-2.435, 8.145, -13.6], [-5.044, 6.134, -13.055], [-8.708, -1.191, -12.932], [-3.079, -1.864, -12.542], [-1.424, 0.59, -12.443], [-5.766, -0.839, -12.278], [-7.646, 2.649, -11.919], [-2.898, 5.32, -11.937], [-6.886, 5.258, -11.544], [-0.579, 2.764, -11.557], [-3.048, 2.952, -11.268], [-7.681, 0.312, -11.286], [-3.712, 0.268, -11.208], [-1.944, 9.722, -10.98], [-6.256, -3.111, -10.967], [-3.515, 7.597, -10.849], [-5.503, 3.23, -10.804], [-2.114, 3.396, -8.857], [-8.02, -0.005, -8.758], [-3.96, 0.007, -8.707], [-2.017, 10.392, -8.599], [-4.013, 6.991, -8.532], [-6.09, -3.42, -8.54], [-5.972, 3.447, -8.448], [-8.16, -2.313, -7.845], [-8.034, 4.628, -7.816], [-6.004, 1.089, -7.792], [-2.009, 1.166, -7.79], [-4.037, -2.272, -7.793], [-3.965, 4.632, -7.763], [-1.955, 8.098, -7.747], [-8.027, -2.317, -5.325], [-2.007, 8.11, -5.325], [-6.02, 1.158, -5.325], [-8.027, 4.634, -5.325], [-2.007, 1.158, -5.325], [-4.013, 4.634, -5.325], [-4.013, -2.317, -5.325], [-6.02, -1.158, -4.506], [-8.027, 2.317, -4.506], [-4.013, 2.317, -4.506], [-6.02, 5.793, -4.506], [-8.027, -4.634, -4.506], [-2.007, 5.793, -4.506], [-2.007, -1.158, -4.506], [-6.02, -1.158, -2.048], [-8.027, 2.317, -2.048], [-4.013, 2.317, -2.048], [-6.02, 5.793, -2.048], [-8.027, -4.634, -2.048], [-2.007, 5.793, -2.048], [-2.007, -1.158, -2.048], [-4.013, 0.0, -1.229], [-6.02, 3.476, -1.229], [-2.007, 3.476, -1.229], [-4.013, 6.951, -1.229], [-6.02, -3.476, -1.229], [-8.027, 0.0, -1.229], [-2.007, 10.427, -1.229], [-4.013, 0.0, 1.229], [-6.02, 3.476, 1.229], [-2.007, 3.476, 1.229], [-4.013, 6.951, 1.229], [-6.02, -3.476, 1.229], [-8.027, 0.0, 1.229], [0.0, 0.0, 1.229], [-2.007, 1.158, 2.048], [-4.013, 4.634, 2.048], [-8.027, -2.317, 2.048], [-2.007, 8.11, 2.048], [-4.013, -2.317, 2.048], [-6.02, 1.158, 2.048], [-8.027, 4.634, 2.048], [-2.007, 1.158, 4.506], [-4.013, 4.634, 4.506], [-8.027, -2.317, 4.506], [-2.007, 8.11, 4.506], [-4.013, -2.317, 4.506], [-6.02, 1.158, 4.506], [-8.027, 4.634, 4.506], [-8.027, -4.634, 5.325], [-2.007, 5.793, 5.325], [-6.02, -1.158, 5.325], [-8.027, 2.317, 5.325], [-2.007, -1.158, 5.325], [-4.013, 2.317, 5.325], [-6.02, 5.793, 5.325], [-8.038, -4.614, 7.71], [-8.043, 2.264, 7.762], [-1.994, -1.161, 7.783], [-6.03, 5.786, 7.801], [-4.003, 2.229, 7.823], [-6.037, -1.122, 7.831], [-1.923, 5.83, 7.85], [-6.041, 3.43, 8.521], [-8.006, -6.907, 8.547], [-2.018, 3.476, 8.553], [-6.06, -3.466, 8.586], [-4.002, 6.938, 8.613], [-3.982, -0.109, 8.749], [-7.965, 0.056, 8.903], [-8.023, -6.119, 10.881], [-6.794, -3.882, 10.906], [-6.313, 3.104, 10.946], [-1.824, 3.44, 11.009], [-4.276, 7.16, 11.046], [-3.396, -0.821, 11.187], [-7.612, 0.909, 11.294], [-4.072, 2.528, 11.826], [-8.185, -1.981, 11.84], [-1.831, 6.968, 12.058], [-6.134, 5.508, 12.056], [-2.077, 1.105, 12.073], [-5.844, -0.675, 12.104], [-8.812, 2.831, 12.35], [-5.676, -3.079, 12.94], [-3.454, 4.396, 13.378], [-8.499, -3.89, 14.075], [-4.546, 7.374, 14.102], [-1.924, 8.596, 14.196], [-4.31, -0.62, 14.139], [-6.523, 1.691, 14.172], [-1.817, 5.828, 14.271], [-3.55, 2.075, 14.261], [-7.15, -1.05, 14.335], [-5.641, 4.508, 14.374], [-1.797, 0.037, 14.412], [-8.416, 4.033, 14.443], [-5.313, -4.275, 15.064], [-1.735, 1.686, 16.439], [-2.652, -1.216, 16.497], [-2.692, 7.085, 16.545], [-8.662, -2.226, 16.523], [-7.679, 0.566, 16.552], [-4.732, 1.154, 16.548], [-7.115, -4.529, 16.628], [-3.56, 4.103, 16.498], [-6.62, 3.257, 16.619], [-5.477, 6.515, 16.644], [-5.628, -1.7, 16.582], [-9.654, 2.928, 16.738], [-1.984, 3.462, 18.818], [-4.05, -2.319, 18.869], [-7.968, 2.238, 18.886], [-3.995, 5.736, 18.819], [-6.01, -0.013, 18.85], [-8.129, -5.726, 18.929], [-7.076, 5.185, 18.772], [-9.06, -0.57, 18.849], [-3.059, 0.568, 18.83], [-4.934, 2.902, 18.811], [-7.072, -2.87, 18.874], [-3.043, 8.7, 18.865], [-5.286, 4.56, 21.068], [-7.268, -1.1, 21.133], [-1.4, 0.011, 21.098], [-5.392, -3.494, 21.087], [-9.35, 1.176, 21.136], [-3.291, 2.351, 21.157], [-8.371, -3.982, 21.231], [-4.342, 7.524, 21.069], [-6.276, 1.722, 21.134], [-8.392, 3.986, 21.08], [-2.423, 5.199, 21.08], [-4.4, -0.644, 21.15]]}, "structure_relaxed_in_r2scan": {"lattice_angstrom": [[-2.007, 10.427, 0.0], [-8.027, -6.951, 0.0], [1.797, -1.841, 39.515]], "species": ["Pt", "Y", "Pt", "Y", "Pt", "Pt", "Y", "Pt", "Pt", "Pt", "Pt", "Pt", "Ge", "Ge", "Ge", "Ge", "Pt", "Pt", "Y", "Y", "Y", "Ge", "Pt", "Pt", "Pt", "Pt", "Pt", "Ge", "Ge", "Ge", "Pt", "Ge", "Ge", "Ge", "Ge", "Ge", "Ge", "Ge", "Ge", "Ge", "Ge", "Ge", "Ge", "Ge", "Ge", "Ge", "Ge", "Ge", "Ge", "Ge", "Ge", "Ge", "Ge", "Ge", "Ge", "Ge", "Ge", "Ge", "Ge", "Ge", "Ge", "Ge", "Ge", "Ge", "Ge", "Ge", "Ge", "Ge", "Ge", "Ge", "Ge", "Ge", "Ge", "Ge", "Ge", "Ge", "Ge", "Ge", "Ge", "Ge", "Ge", "Ge", "Ge", "Ge", "Ge", "Ge", "Ge", "Ge", "Ge", "Ge", "Ge", "Ge", "Ge", "Ge", "Ge", "Ge", "Ge", "Ge", "Ge", "Ge", "Ge", "Ge", "Ge", "Ge", "Ge", "Ge", "Ge", "Ge", "Ge", "Ge", "Ge", "Ge", "Ge", "Ge", "Ge", "Ge", "Ge", "Ge", "Ge", "Ge", "Ge", "Ge", "Ge", "Ge", "Ge", "Ge", "Ge", "Pt", "Ge", "Pt", "Ge", "Ge", "Pt", "Ge", "Ge", "Pt", "Ge", "Y", "Y", "Pt", "Pt", "Y", "Pt", "Pt", "Pt", "Pt", "Ge", "Pt", "Ge", "Pt", "Pt", "Pt", "Pt", "Pt", "Pt", "Pt", "Y", "Pt", "Pt", "Y", "Y", "Pt", "Pt", "Pt", "Pt", "Pt", "Pt", "Y", "Y", "Y", "Pt", "Pt", "Pt", "Pt", "Pt", "Pt", "Pt", "Pt", "Pt", "Y", "Y", "Y", "Pt", "Pt", "Pt"], "cartesian_positions_angstrom": [[-2.619, 7.122, -16.313], [-1.612, 1.259, -16.159], [-5.522, -2.352, -16.285], [-7.483, -0.052, -16.08], [-6.507, -5.071, -16.226], [-8.276, -2.935, -16.174], [-5.422, 5.899, -16.097], [-6.204, 2.92, -16.108], [-4.523, 0.723, -16.161], [-2.652, -1.551, -16.132], [-3.501, 3.432, -16.038], [-9.623, 2.632, -16.023], [-2.087, 5.218, -15.039], [-4.436, -1.033, -14.478], [-7.76, 2.303, -14.347], [-7.558, -6.144, -14.05], [-6.999, 4.661, -13.945], [-1.591, 3.102, -13.852], [-6.521, -3.26, -13.849], [-4.7, 2.154, -13.615], [-2.474, 8.158, -13.578], [-5.075, 6.102, -12.979], [-8.665, -1.205, -12.942], [-3.109, -1.91, -12.484], [-1.464, 0.625, -12.42], [-5.749, -0.846, -12.27], [-7.658, 2.701, -11.891], [-2.881, 5.356, -11.927], [-6.958, 5.244, -11.528], [-0.577, 2.859, -11.576], [-2.999, 3.0, -11.257], [-7.63, 0.337, -11.304], [-3.712, 0.278, -11.181], [-1.948, 9.737, -10.968], [-6.22, -3.084, -10.958], [-3.505, 7.642, -10.823], [-5.466, 3.24, -10.808], [-2.118, 3.404, -8.832], [-8.02, 0.004, -8.772], [-3.965, 0.016, -8.696], [-2.021, 10.402, -8.581], [-4.01, 6.994, -8.517], [-6.082, -3.41, -8.528], [-5.984, 3.466, -8.448], [-8.156, -2.311, -7.851], [-8.037, 4.644, -7.822], [-6.009, 1.097, -7.798], [-2.008, 1.17, -7.786], [-4.029, -2.267, -7.792], [-3.963, 4.636, -7.766], [-1.952, 8.1, -7.751], [-8.027, -2.317, -5.325], [-2.007, 8.11, -5.325], [-6.02, 1.158, -5.325], [-8.027, 4.634, -5.325], [-2.007, 1.158, -5.325], [-4.013, 4.634, -5.325], [-4.013, -2.317, -5.325], [-6.02, -1.158, -4.506], [-8.027, 2.317, -4.506], [-4.013, 2.317, -4.506], [-6.02, 5.793, -4.506], [-8.027, -4.634, -4.506], [-2.007, 5.793, -4.506], [-2.007, -1.158, -4.506], [-6.02, -1.158, -2.048], [-8.027, 2.317, -2.048], [-4.013, 2.317, -2.048], [-6.02, 5.793, -2.048], [-8.027, -4.634, -2.048], [-2.007, 5.793, -2.048], [-2.007, -1.158, -2.048], [-4.013, 0.0, -1.229], [-6.02, 3.476, -1.229], [-2.007, 3.476, -1.229], [-4.013, 6.951, -1.229], [-6.02, -3.476, -1.229], [-8.027, 0.0, -1.229], [-2.007, 10.427, -1.229], [-4.013, 0.0, 1.229], [-6.02, 3.476, 1.229], [-2.007, 3.476, 1.229], [-4.013, 6.951, 1.229], [-6.02, -3.476, 1.229], [-8.027, 0.0, 1.229], [0.0, 0.0, 1.229], [-2.007, 1.158, 2.048], [-4.013, 4.634, 2.048], [-8.027, -2.317, 2.048], [-2.007, 8.11, 2.048], [-4.013, -2.317, 2.048], [-6.02, 1.158, 2.048], [-8.027, 4.634, 2.048], [-2.007, 1.158, 4.506], [-4.013, 4.634, 4.506], [-8.027, -2.317, 4.506], [-2.007, 8.11, 4.506], [-4.013, -2.317, 4.506], [-6.02, 1.158, 4.506], [-8.027, 4.634, 4.506], [-8.027, -4.634, 5.325], [-2.007, 5.793, 5.325], [-6.02, -1.158, 5.325], [-8.027, 2.317, 5.325], [-2.007, -1.158, 5.325], [-4.013, 2.317, 5.325], [-6.02, 5.793, 5.325], [-8.042, -4.62, 7.716], [-8.065, 2.274, 7.771], [-1.996, -1.162, 7.786], [-6.039, 5.78, 7.798], [-4.018, 2.227, 7.826], [-6.059, -1.13, 7.843], [-1.932, 5.834, 7.841], [-6.05, 3.424, 8.515], [-8.021, -6.904, 8.57], [-2.032, 3.478, 8.529], [-6.06, -3.476, 8.597], [-4.007, 6.932, 8.58], [-3.993, -0.116, 8.729], [-7.992, 0.056, 8.896], [-8.011, -6.11, 10.917], [-6.776, -3.866, 10.935], [-6.322, 3.094, 10.941], [-1.846, 3.417, 10.978], [-4.286, 7.155, 11.021], [-3.392, -0.805, 11.176], [-7.624, 0.881, 11.31], [-4.088, 2.514, 11.81], [-8.212, -1.971, 11.772], [-1.87, 6.955, 12.028], [-6.12, 5.504, 12.07], [-2.083, 1.122, 12.099], [-5.842, -0.657, 12.126], [-8.823, 2.811, 12.366], [-5.598, -3.033, 12.931], [-3.45, 4.437, 13.31], [-8.422, -3.919, 14.054], [-4.536, 7.395, 14.102], [-1.852, 8.554, 14.22], [-4.289, -0.594, 14.153], [-6.494, 1.674, 14.204], [-1.793, 5.813, 14.265], [-3.566, 2.117, 14.238], [-7.144, -1.088, 14.317], [-5.62, 4.486, 14.368], [-1.74, 0.059, 14.417], [-8.39, 4.005, 14.458], [-5.3, -4.292, 15.053], [-1.736, 1.695, 16.436], [-2.616, -1.21, 16.477], [-2.663, 7.075, 16.534], [-8.674, -2.242, 16.498], [-7.704, 0.55, 16.542], [-4.693, 1.165, 16.536], [-7.106, -4.528, 16.619], [-3.561, 4.11, 16.477], [-6.592, 3.237, 16.607], [-5.474, 6.524, 16.617], [-5.622, -1.682, 16.567], [-9.646, 2.934, 16.741], [-1.96, 3.447, 18.781], [-4.056, -2.304, 18.835], [-7.973, 2.25, 18.886], [-4.001, 5.743, 18.787], [-6.006, 0.004, 18.818], [-8.094, -5.729, 18.911], [-7.064, 5.194, 18.756], [-9.048, -0.579, 18.859], [-3.039, 0.566, 18.816], [-4.923, 2.904, 18.793], [-7.05, -2.861, 18.839], [-3.04, 8.687, 18.842], [-5.321, 4.572, 21.03], [-7.212, -1.096, 21.111], [-1.382, 0.004, 21.077], [-5.409, -3.452, 21.073], [-9.325, 1.144, 21.138], [-3.273, 2.347, 21.131], [-8.37, -3.975, 21.182], [-4.352, 7.524, 21.016], [-6.255, 1.729, 21.097], [-8.388, 4.005, 21.068], [-2.456, 5.144, 21.044], [-4.376, -0.622, 21.127]]}}], "notes_on_the_results": {"notes": ["at hole barriers under 0.02 eV the Fermi level is inside r²SCAN's own valence band, whose holes may hold the barrier up", "in all of its cells the two crystals have mixed, so the interface isn't abrupt: the barrier there is that of the mixed layer found, and not of the contact's own crystal and face, and the interface energy includes the heat of that reaction, as far as this thin cell and short search let it go", "the search could add or remove atoms at the chemical potentials given, as if from a reservoir, and the interface energy includes what that gained; had the two crystals been their only source, with pure elements left over, the same cells would give 0.13 J/m², or less if those elements reacted in turn"]}, "run_times": ["structure search with the learned potential PET-MAD, 2 runs (183 to 185 atoms): 531 to 645 s each on 16 vCPUs (AMD EPYC, Intel Xeon).", "r²SCAN relaxation in our DFT code, 2 runs (183 to 185 atoms): 293 to 332 s each on 60 vCPUs (AMD EPYC).", "r²SCAN single point in our DFT code (183 atoms): 1,073 s on 60 vCPUs (AMD EPYC).", "r²SCAN single point in our DFT code (185 atoms): 265 s on 60 vCPUs (AMD EPYC)."]}